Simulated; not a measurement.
{"material": "Ruddlesden–Popper Sr₂TiO₄ with 1 Ba for Sr in 4 formula units, stress-free", "wanted": "its permittivity, soft modes and gap, as a capacitor's dielectric", "series": ["Ruddlesden–Popper Sr₂TiO₄ with n times 1 Ba for Sr, in the lowest arrangement found, stress-free: the share changes", "Ruddlesden–Popper Sr₂TiO₄ with 1 M for Sr in 4 formula units, stress-free: M changes"], "method": "Plane-wave PAW DFT in VASP 6.6.1 (a patched build, r10), at 0 K and without spin, in a neutral periodic cell, Sr₇BaTi₄O₁₆. It has a cutoff of 600 eV, mostly the GW potentials, a correction for Pulay stress, and 8 k-points, moved a quarter of a step off Γ. The learned potential PET-MAD searched for distortions from 34 shaken starts, and PBEsol relaxed its lowest minimum. Each functional relaxed the atoms and the lattice itself, and went on downhill wherever a vibration at Γ was unstable, alone or with a strain, whose stiffness was taken from the learned potential. So only distortions with this cell's period were tried. Force constants are by central differences: along all 81 directions in PBEsol, and along the soft and polar ones (22 in r²SCAN+rVV10 and 20 in the LDA) in the others, with PBEsol's between the rest. Optical permittivities and Born charges are by perturbation theory, which VASP doesn't have for meta-GGAs. So each permittivity that is labelled r²SCAN+rVV10 has that functional's structure and forces, but PBEsol's optical part and Born charges on that structure. For fields of 1 MV/cm, the atoms are relaxed at fixed strain under the field's forces on their zero-field Born charges, with the symmetry that the field leaves. Gaps are on a finer mesh through Γ. A hybrid's is for the r²SCAN+rVV10 structure, as PBEsol's gap there plus the hybrid's change from it on a coarse mesh. The dielectric-dependent hybrid is PBE0 with its share of exact exchange set to 1 over PBEsol's mean optical permittivity there.", "definitions": "Permittivities are relative and at fixed strain, for one domain with classical ions at 0 K, and have no part from moving walls, hopping defects or carriers. a, b and c are the conventional axes of the ideal Ruddlesden–Popper structure, as this cell deforms them. Where it shears them, values along a, b and c are along the three perpendicular directions that lie nearest to them. A mean is a third of the trace. A numerical range is for every force constant being 0.1 eV/Å² stiffer or softer, and a permittivity is given as over a value where a direction that carries a dipole is too flat to resolve. The permittivity between two fields is the change in electric displacement over the change in field, each applied to the relaxed cell. An axis's soft mode is the lowest transverse vibration that gives at least a tenth of the ions' permittivity along it, or else the one that gives most. Where several give about a tenth, a slight change in the forces can change which that is. A negative frequency is an imaginary one. A polar distortion is one that allows a polarisation which the ions on their ideal sites wouldn't, and may be only a dopant's off-centring. Shifts are from the nearest ideal sites, less the anions' mean shift. Their polarisation has no part from the electrons, and includes that of the atoms that move around a dopant or vacancy, which isn't ferroelectricity. Space groups hold within 0.012 Å, and coordinations are Hoppe's effective ones. A cell's framework is the bonds of the cations on Ti's sites, up to 1.3 times each one's mean length. The cell counts as its phase while it keeps most of the ideal framework's bonds, gains few others, and keeps roughly its shape, so it may be tilted, distorted, or rebuilt around a dopant.", "known_errors": ["Against measurements, where the first method is judged by marks that were set beforehand. In these checks alone, a cell with any polar distortion counts as having a 1/ε of 0, since none of the measured crystals is ferroelectric.", "1/ε of titanates and KTaO₃ at room temperature, in r²SCAN+rVV10, PBEsol and the LDA: 5 values are off by a mean 46%, 61% and 32%, or with signs −43%, −61% and −12% (mark 20%). That misses. Scored again afterwards, with each polar cell's own permittivity: 5 values are off by a mean 36%, 42% and 32%, or with signs −33%, −41% and −12%.", "1/ε of rutile, titanates and BaZrO₃ under 50 K, in r²SCAN+rVV10, PBEsol and the LDA: 6 values are off by a mean 32%, 49% and 31%, or with signs −27%, −49% and −2.7% (mark 20%). That misses.", "1/ε between undoped oxides or their axes, in r²SCAN+rVV10, PBEsol and the LDA: 20 changes are off by 23%, 24% and 26% of their mean size (mark 50%); the sign is right in 20, 20 and 20 of 20 (mark 80%). That passes. Scored again afterwards, with each polar cell's own permittivity: 20 changes are off by 24%, 26% and 26% of their mean size; the sign is right in 20, 19 and 20 of 20.", "1/ε with doping or alloying, in rutile, perovskites and MgO, where Al in rutile has only a sign, in r²SCAN+rVV10, PBEsol and the LDA: 7 changes are off by 132%, 122% and 136% of their mean size (mark 50%); the sign is right in 8, 5 and 7 of 10 (mark 80%). That misses. Scored again afterwards, with each polar cell's own permittivity: 7 changes are off by 62%, 72% and 63% of their mean size; the sign is right in 8, 6 and 7 of 10.", "Whether a crystal, alloy or strained film is ferroelectric when cold, in r²SCAN+rVV10, PBEsol and the LDA: it's right in 17, 15 and 17 of 19 (mark 80%). That passes.", "SrTiO₃'s permittivity between ±1 MV/cm at room temperature, from a fit that is probably extrapolated, and which of two directions in rutile a field lowers more, in r²SCAN+rVV10, PBEsol and the LDA: 1 value is off by 39%, 54% and 17%, or with signs 39%, 54% and 17% (mark 30%); the sign is right in 1, 1 and 1 of 1 (mark 100%). That misses.", "Undoped oxides' soft modes at room temperature, in r²SCAN+rVV10, PBEsol and the LDA: 11 values are off by a mean 17%, 27% and 15%, or with signs −14%, −27% and −9% (mark 15%). That misses.", "Undoped oxides' lattice constants at room temperature, in r²SCAN+rVV10, PBEsol and the LDA: 12 values are off by a mean 0.2%, 0.3% and 1.2%, or with signs −0.2%, −0.3% and −1.2% (mark 0.5%). That passes.", "Undoped oxides' optical permittivity, which for the first method is PBEsol's on its structure, in r²SCAN+rVV10, PBEsol and the LDA: 7 values are off by a mean 15%, 16% and 15%, or with signs 15%, 16% and 15% (mark 10%). That misses.", "Undoped oxides' gaps, mostly optical ones, in HSE06, the dielectric-dependent hybrid, r²SCAN+rVV10, PBEsol and the LDA: 18 values are off by a mean 8%, 6%, 29%, 42% and 40%, or with signs −2.6%, 3.0%, −29%, −42% and −40% (mark 10%); 11 changes are off by 38%, 20%, 38%, 48% and 43% of their mean size (mark 50%); the sign is right in 10, 11, 10, 9 and 10 of 11 (mark 80%). That passes.", "A ferroelectric cell's permittivity is that of one frozen domain. So a dopant or strain that makes it more polar can lower it here, and yet raise it at room temperature, by bringing the Curie point nearer. No such permittivity has a check against measurements.", "A finer k-mesh moved a soft mode's force constant by up to 0.1 eV/Å² in rutile, anatase and SrTiO₃, which is about 3% of a permittivity of 100, and 30% of one of 1,000. Equivalent axes can differ by as much. Four cases were repeated whole on finer meshes, which moved their gaps by under 1%.", "In the first 63 repeats in Quantum ESPRESSO, with other potentials, PBEsol's 1/ε differed by a median 3%. Soft crystals differed more: KTaO₃'s permittivity was about 330 here and 2,500 there, and BaO's 109 and 75.", "A doped cell is one arrangement, and not an average over them. So the arrangement, and the cell's shape, can decide the sign of a change, and of a trend with the share.", "The learned potential slightly favours polar forms. Of the first 135 cells that were searched again from another seed, two ended lower, by 1 and 4 meV per formula unit. "], "doubts": ["Some of these results are doubtful; see the notes after them."], "static_permittivity_along_a_b_c": {"r²SCAN+rVV10": [86.6, 86.6, 19.7], "PBEsol": [114, 114, 20.7], "LDA": [81.3, 81.3, 19.3]}, "mean_static_permittivity": {"r²SCAN+rVV10": 64.3, "PBEsol": 82.6, "LDA": 60.6}, "optical_permittivity_along_a_b_c": {"PBEsol on the r²SCAN+rVV10 structure": [5.17, 5.17, 4.85], "PBEsol": [5.16, 5.16, 4.87], "LDA": [5.18, 5.18, 4.88]}, "along b (the most polarisable axis in PBEsol)": {"static_permittivity's_numerical_range": {"r²SCAN+rVV10": [82.5, 91.3], "PBEsol": [106, 123], "LDA": [77.1, 86.2]}, "permittivity_between_fields_of_±1_MV_per_cm": {"r²SCAN+rVV10": 79.1, "PBEsol": 96.2, "LDA": 76.3}, "polarisation_gained_in_each_field_uC_per_cm2": {"r²SCAN+rVV10": [6.92, 6.92], "PBEsol": [8.43, 8.43], "LDA": [6.67, 6.67]}, "energy_stored_in_each_field_J_per_cm3": {"r²SCAN+rVV10": [3.3, 3.3], "PBEsol": [3.88, 3.88], "LDA": [3.23, 3.23]}}, "soft_mode_along_a_b_c_per_cm": {"r²SCAN+rVV10": [121, 121, 215], "PBEsol": [99, 99, 207], "LDA": [121, 121, 218]}, "its_share_of_the_ions'_permittivity": {"r²SCAN+rVV10": [0.18, 0.18, 0.32], "PBEsol": [0.27, 0.27, 0.33], "LDA": [0.46, 0.46, 0.33]}, "the_cell's_lowest_and_highest_optical_vibration_per_cm": {"PBEsol": [64, 803]}, "gap_eV": {"r²SCAN+rVV10": 2.39, "PBEsol": 1.96, "LDA": 1.94, "HSE06": 3.52, "dielectric-dependent hybrid": 3.77}, "dielectric-dependent_hybrid's_share_of_exact_exchange": 0.197, "space_group": {"r²SCAN+rVV10": "P4mm, whose arrangement is itself polar", "PBEsol": "P4mm, whose arrangement is itself polar", "LDA": "P4mm, whose arrangement is itself polar"}, "a_b_c_A": {"r²SCAN+rVV10": [3.892, 3.892, 12.655], "PBEsol": [3.887, 3.887, 12.593], "LDA": [3.849, 3.849, 12.473]}, "angles_deg": {"r²SCAN+rVV10": [90.0, 90.0, 90.0], "PBEsol": [90.0, 90.0, 90.0], "LDA": [90.0, 90.0, 90.0]}, "volume_per_formula_unit_A3": {"r²SCAN+rVV10": 95.84, "PBEsol": 95.13, "LDA": 92.42}, "mean_polar_shift_of_Ti_along_a_b_c_A": {"r²SCAN+rVV10": [0.0, 0.0, 0.0], "PBEsol": [0.0, 0.0, 0.001], "LDA": [0.0, 0.0, 0.001]}, "polarisation_of_the_ions'_shifts_by_formal_charges_uC_per_cm2": {"r²SCAN+rVV10": 1.0, "PBEsol": 1.0, "LDA": 1.0}, "mean_angle_at_the_anions_that_join_octahedra_deg": {"r²SCAN+rVV10": 179.2, "PBEsol": 179.2, "LDA": 179.2}, "what_explains_them_in_r²SCAN+rVV10": {"by_element": {"Sr": {"mean_bond_A": 2.672, "shortest_bond_A": 2.461, "coordination": 8.7, "largest_shift_A": 0.05, "mean_PBEsol_born_charge_along_a_b_c_e": [2.39, 2.39, 2.71]}, "Ba": {"mean_bond_A": 2.722, "shortest_bond_A": 2.541, "coordination": 8.8, "largest_shift_A": 0.09, "mean_PBEsol_born_charge_along_a_b_c_e": [2.61, 2.61, 2.97]}, "Ti": {"mean_bond_A": 1.958, "shortest_bond_A": 1.941, "coordination": 6.0, "largest_shift_A": 0.05, "mean_PBEsol_born_charge_along_a_b_c_e": [6.99, 6.99, 5.14]}, "O": {"largest_shift_A": 0.07, "mean_PBEsol_born_charge_along_a_b_c_e": [-2.96, -2.96, -2.65]}}, "framework's_bonds": {"ideal": 24, "lost": 0, "new": 0}, "valence_edge": {"over_the_mean_potential_at_the_oxygen_cores_eV": 121.85, "elements'_shares": {"O": 0.95}}, "conduction_edge": {"over_the_mean_potential_at_the_oxygen_cores_eV": 124.24, "elements'_shares": {"Ti": 0.95}}}, "changes": {"from": "Ruddlesden–Popper Sr₂TiO₄, stress-free", "1000 over the mean static permittivity": {"r²SCAN+rVV10": -3.3, "PBEsol": -3.3, "LDA": -3.0, "methods_agree_on_the_sign": "yes"}, "the permittivity between fields of ±1 MV/cm along the most polarisable axis": {"r²SCAN+rVV10": 11.7, "PBEsol": 14.1, "LDA": 10.5, "methods_agree_on_the_sign": "yes"}, "the gap, in eV": {"r²SCAN+rVV10": -0.04, "PBEsol": -0.04, "LDA": -0.05, "HSE06": -0.03, "dielectric-dependent hybrid": -0.05, "methods_agree_on_the_sign": "yes"}}, "r²SCAN+rVV10_structure": {"cell_A": [[3.892, 3.892, 0.0], [3.892, -3.892, 0.0], [0.0, 0.0, -12.655]], "fractional_positions": {"Sr": "0.0000 0.5000 0.1458; 0.5000 0.0000 0.1465; 0.5000 0.0000 0.8567; 0.0000 0.0000 0.6429; 0.0000 0.0000 0.3540; 0.5000 0.5000 0.6429; 0.5000 0.5000 0.3540", "Ba": "0.0000 0.5000 0.8507", "Ti": "0.0000 0.5000 0.4966; 0.5000 0.0000 0.4980; 0.0000 0.0000 0.0033; 0.5000 0.5000 0.0033", "O": "0.0000 0.5000 0.6499; 0.0000 0.5000 0.3403; 0.2505 0.2495 0.4980; 0.0000 0.0000 0.1595; 0.0000 0.0000 0.8444; 0.5000 0.0000 0.6573; 0.5000 0.0000 0.3420; 0.2522 0.2478 0.0040; 0.2505 0.7505 0.4980; 0.2522 0.7522 0.0040; 0.7495 0.2495 0.4980; 0.7495 0.7505 0.4980; 0.5000 0.5000 0.1595; 0.5000 0.5000 0.8444; 0.7478 0.7522 0.0040; 0.7478 0.2478 0.0040"}}, "notes_on_the_results": {"doubts": ["In PBEsol the cell is polar, so its permittivity may be a frozen ferroelectric's, and far from that at room temperature."]}, "run_times": ["a search with the learned potential PET-MAD (28 atoms): 68 s on 16 vCPUs (AMD EPYC).", "PBEsol relaxation in VASP, 2 runs (28 atoms): 225 to 362 s each on 16 vCPUs (AMD EPYC).", "PBEsol forces on displaced atoms in VASP, 3 runs (28 atoms): 762 to 1,176 s each on 16 vCPUs (AMD EPYC, Intel Xeon).", "r²SCAN+rVV10 relaxation in VASP (28 atoms): 1,007 s on 16 vCPUs (AMD EPYC).", "PBEsol permittivity and Born charges by perturbation theory in VASP, 2 runs (28 atoms): 1,116 to 1,247 s each on 16 vCPUs (Intel Xeon).", "r²SCAN+rVV10 forces on displaced atoms in VASP, 4 runs (28 atoms): 671 to 1,387 s each on 16 vCPUs (AMD EPYC).", "r²SCAN+rVV10 relaxation under constant forces in VASP (28 atoms): 1,110 s on 16 vCPUs (AMD EPYC).", "r²SCAN+rVV10 levels on a fine mesh in VASP (28 atoms): 539 s on 16 vCPUs (AMD EPYC).", "PBEsol relaxation under constant forces in VASP (28 atoms): 333 s on 16 vCPUs (AMD EPYC).", "PBEsol levels on a fine mesh in VASP, 2 runs (28 atoms): 246 to 315 s each on 16 vCPUs (AMD EPYC, Intel Xeon).", "LDA relaxation in VASP (28 atoms): 264 s on 16 vCPUs (AMD EPYC).", "LDA forces on displaced atoms in VASP, 2 runs (28 atoms): 206 to 724 s each on 16 vCPUs (AMD EPYC).", "LDA permittivity and Born charges by perturbation theory in VASP (28 atoms): 934 s on 16 vCPUs (AMD EPYC).", "LDA relaxation under constant forces in VASP (28 atoms): 257 s on 16 vCPUs (AMD EPYC).", "LDA levels on a fine mesh in VASP (28 atoms): 379 s on 16 vCPUs (AMD EPYC).", "HSE06 single point in VASP (28 atoms): 944 s on 32 vCPUs (AMD EPYC).", "dielectric-dependent hybrid single point in VASP (28 atoms): 998 s on 32 vCPUs (AMD EPYC)."]}